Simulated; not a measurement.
{"formula": "C6H11N3O6", "space_group": "P-1", "property": "electric field gradients and quadrupole couplings", "method": {"name": "r²SCAN+rVV10", "program": "dft", "known_error": "In our tests on 74 crystals, 83 quadrupole couplings of various elements lay typically 10% from the measured ones, and within 25% four times in five, though small ones can be far off."}, "notes": ["The gradients are for atoms at rest. Vzz is the tensor's principal value of largest size. A coupling is the size of eQVzz/h, for the isotope's tabulated quadrupole moment Q (Stone, IAEA, INDC(NDS)-0833, 2021). A site's number counts its element's sites in the structure's order.", "Our tests had no ²H, and no ¹⁴N in a molecule. Where water or a CH₃, NH₃ or NH₄ group turns, a measured coupling is an average, and can be far smaller.", "The remaining notes are on the crystal's structure and ground state.", "In a crystal of molecules, the gap in r²SCAN+rVV10 was typically 35 to 45% narrower than by G₀W₀ in our tests."], "caution": "Some of these results are doubtful; see the notes after them.", "structure": {"cell": {"a": 6.278, "b": 6.444, "c": 11.44, "alpha": 88.44, "beta": 79.07, "gamma": 82.27}, "sites": [["C", "2i", 0.0608, 0.2193, 0.2523], ["C", "2i", 0.1314, 0.6764, 0.8864], ["C", "2i", 0.224, 0.6657, 0.5664], ["C", "2i", 0.2347, 0.1284, 0.3158], ["C", "2i", 0.2484, 0.1544, 0.0385], ["C", "2i", 0.2605, 0.6276, 0.7779], ["H", "2i", 0.1524, 0.5403, 0.5328], ["H", "2i", 0.1669, 0.6537, 0.975], ["H", "2i", 0.175, 0.1921, 0.6972], ["H", "2i", 0.1845, 0.8091, 0.5187], ["H", "2i", 0.1926, 0.1896, 0.9549], ["H", "2i", 0.2905, -0.0135, 0.0485], ["H", "2i", 0.2996, 0.1419, 0.565], ["H", "2i", 0.4003, 0.625, 0.5559], ["H", "2i", 0.426, 0.5501, 0.7549], ["H", "2i", 0.3876, 0.2358, 0.0426], ["H", "2i", 0.4825, 0.0424, 0.7022], ["O", "2i", 0.0359, 0.7788, 0.1872], ["O", "2i", 0.2096, 0.1452, 0.4241], ["O", "2i", 0.2249, 0.6089, 0.3088], ["O", "2i", 0.3211, 0.1674, 0.6451], ["O", "2i", 0.3515, 0.6023, 0.1182], ["O", "2i", 0.4068, 0.0323, 0.247], ["N", "2i", 0.0664, 0.2299, 0.1338], ["N", "2i", 0.1397, 0.6929, 0.6937], ["N", "2i", 0.2062, 0.6618, 0.2054]], "relaxed_in": "r²SCAN+rVV10", "starting_structure": "a measured one from the Crystallography Open Database"}, "values": {"sites": {"C1": {"Vzz_1e21_V_per_m2": 1.49, "asymmetry": 0.12}, "C2": {"Vzz_1e21_V_per_m2": -2.92, "asymmetry": 0.15}, "C3": {"Vzz_1e21_V_per_m2": 4.42, "asymmetry": 0.08}, "C4": {"Vzz_1e21_V_per_m2": 2.96, "asymmetry": 0.53}, "C5": {"Vzz_1e21_V_per_m2": 4.53, "asymmetry": 0.04}, "C6": {"Vzz_1e21_V_per_m2": -3.03, "asymmetry": 0.03}, "H1": {"Vzz_1e21_V_per_m2": 2.76, "asymmetry": 0.07, "isotope": "2H", "quadrupole_coupling_size_MHz": 0.191, "highest_NQR_line_MHz": 0.147}, "H2": {"Vzz_1e21_V_per_m2": 2.7, "asymmetry": 0.08, "isotope": "2H", "quadrupole_coupling_size_MHz": 0.186, "highest_NQR_line_MHz": 0.143}, "H3": {"Vzz_1e21_V_per_m2": 3.0, "asymmetry": 0.14, "isotope": "2H", "quadrupole_coupling_size_MHz": 0.207, "highest_NQR_line_MHz": 0.163}, "H4": {"Vzz_1e21_V_per_m2": 2.76, "asymmetry": 0.09, "isotope": "2H", "quadrupole_coupling_size_MHz": 0.191, "highest_NQR_line_MHz": 0.147}, "H5": {"Vzz_1e21_V_per_m2": 2.7, "asymmetry": 0.1, "isotope": "2H", "quadrupole_coupling_size_MHz": 0.186, "highest_NQR_line_MHz": 0.145}, "H6": {"Vzz_1e21_V_per_m2": 2.74, "asymmetry": 0.08, "isotope": "2H", "quadrupole_coupling_size_MHz": 0.189, "highest_NQR_line_MHz": 0.146}, "H7": {"Vzz_1e21_V_per_m2": 3.75, "asymmetry": 0.11, "isotope": "2H", "quadrupole_coupling_size_MHz": 0.259, "highest_NQR_line_MHz": 0.201}, "H8": {"Vzz_1e21_V_per_m2": 2.78, "asymmetry": 0.1, "isotope": "2H", "quadrupole_coupling_size_MHz": 0.192, "highest_NQR_line_MHz": 0.149}, "H9": {"Vzz_1e21_V_per_m2": 2.74, "asymmetry": 0.07, "isotope": "2H", "quadrupole_coupling_size_MHz": 0.189, "highest_NQR_line_MHz": 0.145}, "H10": {"Vzz_1e21_V_per_m2": 2.73, "asymmetry": 0.08, "isotope": "2H", "quadrupole_coupling_size_MHz": 0.189, "highest_NQR_line_MHz": 0.146}, "H11": {"Vzz_1e21_V_per_m2": 1.45, "asymmetry": 0.25, "isotope": "2H", "quadrupole_coupling_size_MHz": 0.1, "highest_NQR_line_MHz": 0.082}, "O1": {"Vzz_1e21_V_per_m2": 21.9, "asymmetry": 0.66, "isotope": "17O", "quadrupole_coupling_size_MHz": 13.6, "highest_NQR_line_MHz": 3.79}, "O2": {"Vzz_1e21_V_per_m2": -14.4, "asymmetry": 0.28, "isotope": "17O", "quadrupole_coupling_size_MHz": 8.93, "highest_NQR_line_MHz": 2.64}, "O3": {"Vzz_1e21_V_per_m2": 21.1, "asymmetry": 0.91, "isotope": "17O", "quadrupole_coupling_size_MHz": 13.1, "highest_NQR_line_MHz": 3.51}, "O4": {"Vzz_1e21_V_per_m2": -13.3, "asymmetry": 0.74, "isotope": "17O", "quadrupole_coupling_size_MHz": 8.21, "highest_NQR_line_MHz": 2.26}, "O5": {"Vzz_1e21_V_per_m2": 21.2, "asymmetry": 0.91, "isotope": "17O", "quadrupole_coupling_size_MHz": 13.1, "highest_NQR_line_MHz": 3.53}, "O6": {"Vzz_1e21_V_per_m2": 12.1, "asymmetry": 0.11, "isotope": "17O", "quadrupole_coupling_size_MHz": 7.51, "highest_NQR_line_MHz": 2.25}, "N1": {"Vzz_1e21_V_per_m2": -3.63, "asymmetry": 0.33, "Vzz_axis": "at 89° to its shortest bond (to C)", "isotope": "14N", "quadrupole_coupling_size_MHz": 1.79, "highest_NQR_line_MHz": 1.49}, "N2": {"Vzz_1e21_V_per_m2": -3.47, "asymmetry": 0.36, "Vzz_axis": "at 89° to its shortest bond (to C)", "isotope": "14N", "quadrupole_coupling_size_MHz": 1.71, "highest_NQR_line_MHz": 1.44}, "N3": {"Vzz_1e21_V_per_m2": 0.39, "asymmetry": 0.1, "Vzz_axis": "towards a neighbouring O", "isotope": "14N", "quadrupole_coupling_size_MHz": 0.193, "highest_NQR_line_MHz": 0.15}}}, "ground_state": {"method": "r²SCAN+rVV10", "program": "dft", "energy_above_hull_meV_per_atom": 327, "magnetic_order": "none"}, "notes_on_the_results": {"notes": ["By Löwdin's projections, N1's p orbital along the axis of Vzz holds 1.40 electrons, and the two across it 1.20 each on average; N2's p orbital along the axis of Vzz holds 1.40 electrons, and the two across it 1.20 each on average; N3's p orbital along the axis of Vzz holds 0.98 electrons, and the two across it 1.07 each on average. These counts move charge from anions to cations, so they compare only between sites with like neighbours, and to about 0.03 electron. In our tests such counts followed large changes of a gradient, but not always those of about 10%.", "Where the asymmetry is near 1, Vzz's sign and axis say little.", "The remaining notes are on the crystal's structure and ground state.", "Its volume ends 7% smaller than in the measured structure from which it began. The calculation leaves out thermal and zero-point expansion."]}, "run_times": {"this_property": ["r²SCAN+rVV10 single point with electric field gradients (52 atoms, 96 k-points): 24 s on 16 vCPUs (AMD EPYC).", "r²SCAN+rVV10 single point (52 atoms, 96 k-points): 42 s on 16 vCPUs (AMD EPYC).", "Together these used 18 vCPU-minutes."]}}